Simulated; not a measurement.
{"formula": "SrAu6Zn6", "space_group": "Immm", "property": "Mössbauer parameters", "of": {"nucleus": "197Au"}, "method": {"name": "r²SCAN", "program": "dft", "known_error": "Those of linear gold(I) were 11 to 38% too small, and those of square-planar gold(III) up to 1.9 mm/s off, most of all where the measured one is near zero."}, "notes": ["Spin–orbit coupling is left out, which can move the gradients at and beside Au. In our tests it moved some heavy elements' by next to nothing, and Bi's in Bi₂Se₃ by over half.", "The line was fitted to shifts from −1.47 to +2.45 mm/s, so one outside that range may be further off."], "structure": {"cell": {"a": 5.21, "b": 9.043, "c": 9.44}, "sites": [["Sr", "2a", 0, 0, 0], ["Au", "4g", 0, 0.3395, 0], ["Au", "4i", 0, 0, 0.3466], ["Au", "4j", 0.5, 0, 0.1888], ["Zn", "4h", 0, 0.2622, 0.5], ["Zn", "8k", 0.25, 0.25, 0.25]], "relaxed_in": "r²SCAN", "starting_structure": "a calculated one from the Alexandria database"}, "values": {"sites": {"Au1": {"isomer_shift_mm_per_s": null, "quadrupole_splitting_mm_per_s": 0.96, "Vzz_1e21_V_per_m2": 8.95, "asymmetry": 0.23, "Vzz_axis": "along b (along its bonds to Au and Sr)"}, "Au2": {"isomer_shift_mm_per_s": null, "quadrupole_splitting_mm_per_s": 0.68, "Vzz_1e21_V_per_m2": 6.31, "asymmetry": 0.33, "Vzz_axis": "along a"}, "Au3": {"isomer_shift_mm_per_s": null, "quadrupole_splitting_mm_per_s": -1.6, "Vzz_1e21_V_per_m2": -14.9, "asymmetry": 0.26, "Vzz_axis": "along b"}}}, "ground_state": {"method": "r²SCAN", "program": "dft", "energy_above_hull_meV_per_atom": 30, "magnetic_order": "none"}, "notes_on_the_results": {"notes": ["The parameters are for atoms at rest. Velocities are for the γ ray of 77.3 keV. The splitting has the sign of eQVzz, for the ground level's tabulated quadrupole moment Q of +547 mb (Stone, IAEA, INDC(NDS)-0833, 2021). A site's number counts its element's sites in the structure's order.", "At Au1 the isomer shift comes out as +2.94 mm/s.", "At Au2 the isomer shift comes out as +1.94 mm/s.", "At Au3 the isomer shift comes out as +3.20 mm/s.", "By Löwdin's projections in the DFT code, Au1's d orbitals hold 9.77 electrons, and dxy + dx²−y² − (dxz + dyz)/2 − dz² is 0.00, with z along the axis of Vzz; Au2's d orbitals hold 9.78 electrons, and dxy + dx²−y² − (dxz + dyz)/2 − dz² is −0.02, with z along the axis of Vzz; Au3's d orbitals hold 9.75 electrons, and dxy + dx²−y² − (dxz + dyz)/2 − dz² is +0.03, with z along the axis of Vzz. These counts move charge from anions to cations, so they compare only between sites with like neighbours, and to about 0.03 electron. A positive imbalance makes Vzz more positive, but uneven p orbitals, which aren't counted, often outweigh it.", "The isomer shift is against a source in Pt, from the density at the nucleus by a straight line that is fitted to the measured shifts of 12 sites. It misses those by nearly a fifth of their range, so the shift isn't given as a value."]}, "run_times": {"this_property": ["r²SCAN single point with electric field gradients (13 atoms, 864 k-points): 2.9 min on 4 vCPUs (Intel Xeon).", "r²SCAN single point with electric field gradients on a coarser k-mesh as a check (13 atoms, 500 k-points): 50 s on 4 vCPUs (Intel Xeon).", "r²SCAN single point (13 atoms, 500 k-points): 23 s on 16 vCPUs (AMD EPYC).", "Together these used 21 vCPU-minutes."]}}